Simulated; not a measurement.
{"material": "Cu₇In₃", "family": "compounds of solder joints and wire bonds", "design": {"compound": "Cu7In3", "pad": "Cu", "solder": "In"}, "formula": "Cu7In3", "started_from": "a measured structure of the plain compound (Koster et al., Acta Crystallographica B 36, 3094, 1980; Crystallography Open Database 2106156)", "space_group_of_that_start": "P-1", "method": "r²SCAN, at 0 K, with the cell and atoms relaxed and without spin–orbit coupling", "check_against_measurements": {"summary": "For plain compounds the change of volume passed its check against diffraction, where differences between two missed by 1.6 percentage points (root mean square, 106 crystals), or 2.1 for those of Fe and Co (19). Differences in the heat missed calorimetry's by 11 kJ for each mole of atoms on 44 crystals, and by 9 on 8 of Fe and Co. Young's modulus was compared with measurements on 15, one of them calculated in another structure, while Fe₃Al, tried later, gave no value. The energy above rivals is unchecked.", "properties": {"change of volume": {"bar": "met", "least_change_taken_as_resolved": "2.2 percentage points"}, "heat of reaction": {"bar": "missed, with an error in a change of 11 kJ for each mole of atoms, against a bar of 8 and 27 for predicting no change", "least_change_taken_as_resolved": "11.1 kJ/mol of atoms"}, "Young's modulus": {"bar": "missed, with an error in a ratio of a factor of 1.33, against a bar of 1.22 and 1.58 for predicting no change", "least_change_taken_as_resolved": "34%"}}}, "warnings": "The compound is in the lowest of the ordered structures that were tried, which isn't always the one that is known, and it may form only when hot or under pressure. Most measured compounds of Cu, Ni, Fe and Co give out more heat than is calculated, so a positive heat needn't mean that one doesn't form. The rivals are the elements and a list of binary compounds, calculated in the same way, with no solid solutions or ternary compounds. Phonons aren't tested.", "volume_change_on_forming_from_the_solid_elements_percent": -9.4, "heat_of_formation_kJ_per_mole_of_atoms": -3.66, "energy_above_its_rivals_kJ_per_mole_of_atoms": -1.53, "rivals_lowest_mixture_by_shares_of_the_atoms": {"Cu": 0.025, "Cu9In4": 0.975}, "largest_move_of_an_atom_on_relaxing_angstrom": 0.04, "largest_strain_of_the_cells_shape_percent": 0.4, "passes_the_test_of_stability": true, "test_of_stability": "On relaxing, no atom moves by over 0.6 Å and the cell's shape strains by at most 12%. The crystal also lies at most 5 kJ for each mole of atoms above its rivals, or, if the compound without additives already lies above its own rivals, at most 5 kJ more than that.", "volume_cubic_angstrom_per_atom": 14.396, "density_g_per_cm3": 9.104, "structure_before_relaxing": {"cell_angstrom": [[6.724, 0.0, 0.0], [0.035, 9.1259, 0.0], [1.2553, 2.9077, 9.56]], "symbols": ["Cu", "Cu", "Cu", "Cu", "Cu", "Cu", "Cu", "Cu", "Cu", "Cu", "Cu", "Cu", "Cu", "Cu", "Cu", "Cu", "Cu", "Cu", "Cu", "Cu", "Cu", "Cu", "Cu", "Cu", "Cu", "Cu", "Cu", "Cu", "In", "In", "In", "In", "In", "In", "In", "In", "In", "In", "In", "In"], "fractional_positions": [[0.0, 0.0, 0.0], [0.0, 0.0, 0.5], [0.033, 0.981, 0.251], [0.967, 0.019, 0.749], [0.069, 0.765, 0.915], [0.931, 0.235, 0.085], [0.144, 0.24, 0.287], [0.856, 0.76, 0.713], [0.153, 0.572, 0.772], [0.847, 0.428, 0.228], [0.157, 0.541, 0.304], [0.843, 0.459, 0.696], [0.227, 0.45, 0.563], [0.773, 0.55, 0.437], [0.245, 0.857, 0.664], [0.755, 0.143, 0.336], [0.273, 0.15, 0.582], [0.727, 0.85, 0.418], [0.304, 0.145, 0.061], [0.696, 0.855, 0.939], [0.339, 0.002, 0.838], [0.661, 0.998, 0.162], [0.444, 0.706, 0.866], [0.556, 0.294, 0.134], [0.461, 0.694, 0.346], [0.539, 0.306, 0.654], [0.471, 0.413, 0.866], [0.529, 0.587, 0.134], [0.079, 0.72, 0.482], [0.921, 0.28, 0.518], [0.142, 0.265, 0.817], [0.858, 0.735, 0.183], [0.207, 0.472, 0.056], [0.793, 0.528, 0.944], [0.322, 0.836, 0.104], [0.678, 0.164, 0.896], [0.382, 0.006, 0.366], [0.618, 0.994, 0.634], [0.482, 0.364, 0.379], [0.518, 0.636, 0.621]]}, "structure_after_relaxing": {"cell_angstrom": [[6.6797, -0.0108, -0.0145], [0.0202, 9.0664, -0.0214], [1.2218, 2.8646, 9.4993]], "symbols": ["Cu", "Cu", "Cu", "Cu", "Cu", "Cu", "Cu", "Cu", "Cu", "Cu", "Cu", "Cu", "Cu", "Cu", "Cu", "Cu", "Cu", "Cu", "Cu", "Cu", "Cu", "Cu", "Cu", "Cu", "Cu", "Cu", "Cu", "Cu", "In", "In", "In", "In", "In", "In", "In", "In", "In", "In", "In", "In"], "fractional_positions": [[0.0, 0.0, 0.0], [0.0, 0.0, 0.5], [0.0308, 0.98231, 0.24987], [0.9692, 0.01769, 0.75013], [0.06942, 0.76611, 0.91391], [0.93058, 0.23389, 0.08609], [0.14038, 0.23916, 0.28756], [0.85962, 0.76084, 0.71244], [0.15398, 0.57352, 0.77229], [0.84602, 0.42648, 0.22771], [0.15461, 0.53954, 0.3041], [0.84539, 0.46046, 0.6959], [0.22816, 0.45021, 0.56425], [0.77184, 0.54979, 0.43575], [0.24303, 0.85794, 0.66457], [0.75697, 0.14206, 0.33543], [0.27291, 0.15019, 0.58477], [0.72709, 0.84981, 0.41523], [0.3019, 0.14545, 0.06347], [0.6981, 0.85455, 0.93653], [0.33607, -0.00074, 0.83927], [0.66393, 1.00074, 0.16073], [0.43924, 0.70662, 0.86724], [0.56076, 0.29338, 0.13276], [0.45858, 0.69017, 0.34809], [0.54142, 0.30983, 0.65191], [0.47181, 0.41346, 0.86497], [0.52819, 0.58654, 0.13503], [0.07801, 0.71862, 0.48231], [0.92199, 0.28138, 0.51769], [0.14268, 0.26519, 0.81755], [0.85732, 0.73481, 0.18245], [0.20765, 0.4702, 0.05709], [0.79235, 0.5298, 0.94291], [0.32521, 0.83689, 0.10441], [0.67479, 0.16311, 0.89559], [0.38146, 0.00651, 0.36504], [0.61854, 0.99349, 0.63496], [0.47941, 0.36245, 0.3782], [0.52059, 0.63755, 0.6218]]}, "hill_moduli_GPa": {"young": 123.8, "bulk": 117.7, "shear": 46.7}, "elastic_constants_in_the_relaxed_structures_axes_GPa": [[184.7, 84.3, 83.6, -1.4, 1.0, 6.6], [84.3, 187.7, 81.8, -1.7, 3.1, -3.9], [83.6, 81.8, 188.1, 2.1, -5.8, -9.1], [-1.4, -1.7, 2.1, 44.8, -5.0, 4.8], [1.0, 3.1, -5.8, -5.0, 39.0, 6.2], [6.6, -3.9, -9.1, 4.8, 6.2, 52.0]], "elasticity": "Voigt order xx, yy, zz, yz, xz, xy, with engineering shears, from stresses under strains of about 1% with the atoms relaxed. The moduli are Hill's means for random grains.", "run_times": ["r²SCAN relaxation of the cell (40 atoms): 586 s on 16 vCPUs (AMD EPYC).", "r²SCAN relaxation of the cell (40 atoms): 2,495 s on 60 vCPUs (Intel Xeon).", "r²SCAN relaxation in a strained cell, 12 runs (40 atoms): 506 to 1,894 s each on 60 vCPUs (AMD EPYC, Intel Xeon).", "r²SCAN bands in the DFT code (40 atoms): 307 s on 60 vCPUs (AMD EPYC)."]}